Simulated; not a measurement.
{"formula": "C8H8BrN3O2S", "space_group": "P-1", "property": "Bader charges", "method": {"name": "r²SCAN+rVV10, with Bader's analysis of the density", "program": "our DFT code", "known_error": "In our tests on over 100 crystals, our DFT code's and VASP's mean charges of an element differed by 0.01 e in the median, and by about 0.3 e at most, in perchlorates, where our DFT code's match a calculation with all the electrons."}, "notes": ["Sites are numbered by element in the order of the structure's list, and are given only where an element's atoms differ by 0.05 e or more.", "A Bader charge is not an oxidation state: in a salt it's usually smaller, and in an alloy it also counts how the atoms share the space.", "Our own script averages the atoms' charges, and gives any maximum of the density on a bond between two like atoms of a non-metal or metalloid to those atoms.", "The remaining notes are on the crystal's structure and ground state.", "In a crystal of molecules, the gap in r²SCAN+rVV10 was typically 35 to 45% narrower than by G₀W₀ in our tests."], "structure": {"cell": {"a": 4.331, "b": 8.576, "c": 14.301, "alpha": 100.82, "beta": 91.37, "gamma": 103.8}, "sites": [["C", "2i", 0.0112, 0.0121, 0.2118], ["C", "2i", 0.0079, 0.8214, 0.7406], ["C", "2i", 0.011, 0.3061, 0.8867], ["C", "2i", 0.1629, 0.755, 0.2005], ["C", "2i", 0.1795, 0.9139, 0.2499], ["C", "2i", 0.1606, 0.0505, 0.8768], ["C", "2i", 0.1682, 0.2067, 0.9253], ["C", "2i", 0.3825, 0.5369, 0.3854], ["H", "2i", 0.0087, 0.3944, 0.4423], ["H", "2i", 0.0189, 0.4291, 0.9242], ["H", "2i", 0.2975, 0.6807, 0.2291], ["H", "2i", 0.2876, 0.9733, 0.9054], ["H", "2i", 0.3162, 0.184, 0.3707], ["H", "2i", 0.2189, 0.3663, 0.6721], ["H", "2i", 0.3924, 0.8855, 0.3645], ["H", "2i", 0.353, 0.5771, 0.7112], ["O", "2i", 0.1898, 0.7497, 0.7717], ["O", "2i", 0.3602, 0.9749, 0.3333], ["N", "2i", 0.1686, 0.3978, 0.3906], ["N", "2i", 0.1913, 0.2494, 0.3394], ["N", "2i", 0.3961, 0.4687, 0.6769], ["S", "2i", 0.3506, 0.7154, 0.4564], ["Br", "2i", 0.3986, 0.2845, 0.0463]], "relaxed_in": "r²SCAN+rVV10", "starting_structure": "a measured one from the Crystallography Open Database"}, "values": {"mean_charges_e": {"C": 0.36, "H": 0.36, "O": -1.23, "N": -1.02, "S": -0.16, "Br": -0.07}, "charges_of_unlike_sites_e": {"C1": 0.0, "C2": 1.51, "C3": 0.02, "C4": -0.03, "C5": 0.55, "C6": 0.03, "C7": -0.09, "C8": 0.93, "H1": 0.47, "H2": 0.09, "H3": 0.07, "H4": 0.12, "H5": 0.51, "H6": 0.46, "H7": 0.6, "H8": 0.52, "N1": -0.88, "N2": -0.88, "N3": -1.31}, "mean_basin_volumes_Å3": {"C": 9.2, "H": 4.1, "O": 16.8, "N": 13.2, "S": 31.1, "Br": 35.8}}, "ground_state": {"method": "r²SCAN+rVV10", "program": "our DFT code", "energy_above_hull_meV_per_atom": 258, "magnetic_order": "none"}, "notes_on_the_results": {"notes": ["The basins leave out 3% of the cell, where the density is under 0.001 electrons per bohr³.", "The remaining notes are on the crystal's structure and ground state.", "Its volume ends 5% smaller than in the measured structure from which it began. The calculation leaves out thermal and zero-point expansion."]}, "run_times": {"this_property": ["Our DFT code, r²SCAN+rVV10 single point with Bader charges (46 atoms, 96 k-points): 21 s on 16 vCPUs (AMD EPYC)."]}}